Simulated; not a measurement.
{"formula": "La2MgZnSe5", "space_group": "Cmc2_1", "property": "dielectric response", "method": {"name": "r²SCAN perturbation theory, at 0 K", "program": "dft", "known_error": "In our tests against measurements, in r²SCAN, electronic permittivities of main-group and closed-shell compounds were typically 4% too high (65 crystals), and static ones under 20 were 4% off (85, mostly measured at room temperature)."}, "notes": ["In our tests on crystals that have gaps under 1.5 eV and no Pb or Bi, the electronic permittivity was up to 40% off.", "The indices and the reflectance, at normal incidence, hold well below the gap and above the vibrations, and the polarisability is by Clausius and Mossotti's relation. A single permittivity is a mean over directions, and the single index and the reflectance follow from the mean electronic permittivity. The principal indices are listed lowest first, and the birefringence is their spread.", "Tensors have x along a and y in the plane of a and b, and a Born tensor is that of the atom at its site's listed position, with a row for each direction of the field. An element's sites are numbered in the structure's order.", "The listed frequencies are harmonic, at Γ and transverse, with each degenerate set given once. Stability away from Γ wasn't calculated.", "The static permittivity is for a cell that keeps its shape, so it leaves out any part from a piezoelectric strain.", "The remaining notes are on the crystal's structure and ground state.", "The gap in r²SCAN is typically 20 to 30% too narrow, by our tests."], "caution": "Some of these results are doubtful; see the notes after them.", "structure": {"cell": {"a": 4.119, "b": 17.619, "c": 12.137}, "sites": [["La", "4a", 0, 0.1149, 0], ["La", "4a", 0, 0.1319, 0.3837], ["Mg", "4a", 0, 0.2036, 0.6749], ["Zn", "4a", 0, 0.4423, 0.2339], ["Se", "4a", 0, 0.0483, 0.63], ["Se", "4a", 0, 0.2882, 0.0246], ["Se", "4a", 0, 0.3115, 0.33], ["Se", "4a", 0, 0.3544, 0.6871], ["Se", "4a", 0, 0.4969, 0.9118]], "relaxed_in": "r²SCAN", "starting_structure": "a calculated one from the Alexandria database"}, "values": {"static_permittivity": 19.1, "electronic_permittivity": 7.66, "ionic_permittivity": 11.5, "refractive_index": 2.77, "principal_refractive_indices": [2.763, 2.771, 2.771], "birefringence": 0.008, "reflectance_below_the_gap": 0.22, "electronic_polarisability_Å3_per_formula_unit": 36.2, "static_permittivity_tensor": [[18.1, 0, 0], [0, 19.3, 0], [0, 0, 20.1]], "electronic_permittivity_tensor": [[7.68, 0, 0], [0, 7.63, 0], [0, 0, 7.68]], "born_charges_e": [{"site": "La1", "mean": 4.16, "tensor": [[4.16, 0, 0], [0, 4.45, 0.16], [0, -0.14, 3.89]]}, {"site": "La2", "mean": 4.31, "tensor": [[4.48, 0, 0], [0, 4.39, 0.02], [0, -0.14, 4.07]]}, {"site": "Mg", "mean": 2.44, "tensor": [[2.53, 0, 0], [0, 2.32, -0.14], [0, -0.06, 2.45]]}, {"site": "Zn", "mean": 2.02, "tensor": [[2.07, 0, 0], [0, 1.82, 0.03], [0, -0.14, 2.18]]}, {"site": "Se1", "mean": -2.34, "tensor": [[-2.28, 0, 0], [0, -2.43, -0.18], [0, -0.15, -2.31]]}, {"site": "Se2", "mean": -2.64, "tensor": [[-2.92, 0, 0], [0, -2.62, 0.33], [0, 0.48, -2.37]]}, {"site": "Se3", "mean": -2.67, "tensor": [[-2.46, 0, 0], [0, -2.93, -0.06], [0, -0.01, -2.61]]}, {"site": "Se4", "mean": -2.74, "tensor": [[-2.89, 0, 0], [0, -1.89, 0.2], [0, 0.17, -3.43]]}, {"site": "Se5", "mean": -2.55, "tensor": [[-2.69, 0, 0], [0, -3.1, -0.23], [0, -0.23, -1.87]]}], "infrared_active_frequencies_cm-1": [49, 57, 60, 69, 75, 78, 83, 86, 89, 89, 93, 101, 103, 110, 114, 115, 115, 122, 125, 128, 129, 136, 136, 142, 147, 152, 153, 159, 165, 169, 175, 176, 177, 186, 189, 219, 225, 226, 233, 241, 244, 261], "permittivity_that_each_adds": [0.07, 0.53, 0.08, 0.01, 0.29, 0.16, 0.02, 0.01, 0.75, 0.42, 0.02, 0.45, 0.01, 0.46, 0.15, 0.17, 0.09, 0.53, 0.19, 0.41, 1.46, 0.4, 1.1, 0.04, 0.89, 0.01, 0.13, 0.33, 0.0, 0.01, 0.02, 1.26, 0.06, 0.02, 0.01, 0.24, 0.22, 0.27, 0.12, 0.05, 0.07, 0.01], "other_optical_frequencies_cm-1": [54, 69, 74, 91, 109, 124, 137, 181, 232], "highest_polar_longitudinal_frequency_cm-1": 264}, "ground_state": {"method": "r²SCAN", "program": "dft", "energy_above_hull_meV_per_atom": 17, "magnetic_order": "none"}, "notes_on_the_results": {"notes": ["The k-mesh may be coarse for the vibrations. It wasn't refined further, since a small error in their forces would change the static permittivity by under 4%.", "Of the 11.5 that the ions add to the mean permittivity, 1.46 comes from the vibration at 129 cm⁻¹ (kinetic energy 73% Se and 25% La), 1.26 from that at 176 cm⁻¹ (73% Mg and 26% Se) and 1.10 from that at 136 cm⁻¹ (61% Se and 32% La). The lowest vibration that adds 0.1 or more is at 57 cm⁻¹ (53% Se, 29% Zn and 13% La), and adds 0.53. The polar vibrations' mean frequency, weighted by what each adds and taken over inverse squares, is 113 cm⁻¹.", "The lowest optical vibration's kinetic energy is 58% La and 36% Se, and the highest one's 45% Mg, 27% Se and 26% Zn."]}, "run_times": {"this_property": ["r²SCAN DFPT Γ-point phonons, permittivity and Born charges with their ground state (18 atoms, 40 k-points, further k-points of its own for the field's response): 5.0 min on 16 vCPUs (Intel Xeon)."]}}